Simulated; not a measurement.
{"formula": "La3As2S", "space_group": "Immm", "property": "plasma frequency and Fermi velocity", "method": {"name": "r²SCAN+rVV10", "program": "The DFT code and BoltzTraP2 26.3.1", "known_error": "In our tests on 28 metals, its plasma frequencies missed the measured ones by 13% in the median and were mostly too high, most of all in the magnets Fe and FeSn, at 1.7 and 2.6 times the measured."}, "notes": ["BoltzTraP2 interpolated the bands from 192 irreducible k-points. The sums over the Fermi surface are at 300 K, without spin–orbit coupling. The plasma frequency is Drude's, unscreened. All electrons are taken to have one mean free path λ, which isn't calculated. Correlations that make electrons heavier are left out."], "structure": {"cell": {"a": 4.304, "b": 6.077, "c": 12.865}, "sites": [["La", "2a", 0, 0, 0], ["La", "4i", 0, 0, 0.334], ["As", "4j", 0.5, 0, 0.167], ["S", "2d", 0.5, 0, 0.5]], "relaxed_in": "r²SCAN+rVV10", "starting_structure": "a calculated one from the Alexandria database"}, "values": {"plasma_frequency_eV": 3.63, "rms_fermi_velocity_1e5_m_per_s": 6.86, "resistivity_times_mean_free_path_1e-16_ohm_m2": 26.1, "lowest_plasma_frequency_eV": 3.35, "highest_plasma_frequency_eV": 3.77, "resistivity_times_mean_free_path_along_best_axis_1e-16_ohm_m2": 24.4, "resistivity_times_mean_free_path_along_worst_axis_1e-16_ohm_m2": 29.6}, "ground_state": {"method": "r²SCAN+rVV10", "program": "dft", "energy_above_hull_meV_per_atom": 0, "magnetic_order": "none"}, "notes_on_the_results": {"notes": ["The plasma frequency is 3.77 eV along b, 3.76 along c and 3.35 along a, with a root mean square of 3.63. On their own k-mesh, these sums have 0.30 states per eV and atom at the Fermi level.", "The resistivity times λ is 24.4 × 10⁻¹⁶ Ω m² along b, 25.0 along c and 29.6 along a, with a harmonic mean of 26.1."]}, "run_times": {"this_property": ["r²SCAN+rVV10 single point with band energies (6 atoms, 243 k-points, bands at 93 k-points): 20 s on 4 vCPUs (AMD EPYC).", "r²SCAN+rVV10 single point with band energies, 2 runs (6 atoms, 243 k-points): 9 s (bands at 192 k-points) and 14 s (bands at 320 k-points) on 16 vCPUs (AMD EPYC).", "BoltzTraP2, band interpolation and Boltzmann transport, 2 runs (6 atoms, 3 bands): 4 s (93 irreducible k-points) and 5 s (192 irreducible k-points) on 4 vCPUs (AMD EPYC).", "Together these used 8.1 vCPU-minutes."]}}